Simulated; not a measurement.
{"formula": "Ca2MgN", "space_group": "R-3m", "property": "relaxed structure and formation energy", "method": {"name": "r²SCAN", "program": "dft", "known_error": "On compounds other than oxides and halides in our tests, it missed measured formation enthalpies by 0.06 eV per atom and volumes by 1.6% on average. Its competing phases and elements may have used any of our builds. Put on one zero, their energies agreed within 0.13 meV per atom in nine of ten, but about one magnetic run in fifty ended in another state."}, "notes": ["A learned potential took the relaxation's first steps, and DFT finished it. No distortion of lower symmetry was looked for, except any that an order of spins or orbitals brings, so the crystal may be unstable against one.", "The hull is built from a list of measured and predicted phases of these elements, in the same method. Most of those were relaxed by a learned potential and then loosely by DFT, which in a few left the potential's cell as it was.", "The states at the Fermi level are averaged over about 0.1 eV.", "The formation energy is relative to fcc Ca, hcp Mg and N₂ molecules.", "Our list of phases has no other structure of this formula, so none was compared."], "structure": {"cell": {"a": 3.526, "c": 26.72}, "sites": [["Ca", "6c", 0, 0, 0.2137], ["Mg", "3a", 0, 0, 0], ["N", "3b", 0, 0, 0.5]], "relaxed_in": "r²SCAN", "before_relaxation": {"source": "a calculated one from the Alexandria database", "space_group": "R-3m", "cell": {"a": 3.542, "c": 26.778}, "sites": [["Ca", "6c", 0, 0, 0.214], ["Mg", "3a", 0, 0, 0], ["N", "3b", 0, 0, 0.5]]}}, "values": {"formation_energy_eV_per_atom": -0.636, "energy_above_hull_meV_per_atom": 59, "cohesive_energy_eV_per_atom": 3.3, "band_gap_eV": 0.0, "states_at_fermi_level_per_eV_per_atom": 0.31, "unenhanced_sommerfeld_coefficient_mJ_per_K2_per_mol_of_atoms": 0.72, "density_g_per_cm3": 2.05, "volume_Å3_per_atom": 23.97, "magnetic_order": "none", "dimensions_of_bonding": 3, "is_polar": false, "nearest_neighbours_Å": {"Ca–N": 2.39, "Mg–Mg": 3.53}, "neighbours": {"Ca": "3 N at 2.39 Å, 9 Ca (3 at 3.24 and 6 at 3.53 Å) and 3 Mg at 3.79 Å", "Mg": "6 Mg at 3.53 Å and 6 Ca at 3.79 Å [cuboctahedron]", "N": "6 Ca at 2.39 Å [NCa₆ octahedron, angles 85 to 95°]"}, "lowest_mixture_of_other_formulas": [{"formula": "Ca2N", "space_group": "R-3m", "share_of_atoms": 0.562, "formation_energy_eV_per_atom": -0.897, "structure_is_from": "the Materials Project"}, {"formula": "CaMg2", "space_group": "P6_3/mmc", "share_of_atoms": 0.281, "formation_energy_eV_per_atom": -0.131, "structure_is_from": "the Materials Project"}, {"formula": "CaMg2N2", "space_group": "P-3m1", "share_of_atoms": 0.156, "formation_energy_eV_per_atom": -0.98, "structure_is_from": "the Materials Project"}], "energy_above_that_mixture_meV_per_atom": 59}, "notes_on_the_results": {"notes": ["Through its 3 N, Ca shares edges with 3 Ca, and corners with 9 Ca (Ca–N–Ca 95 to 180°). That count leaves out Mg.", "The relaxed crystal is itself among the listed phases, one from Alexandria.", "No lower state came from starting with parallel or opposed spins."]}, "run_times": {"relaxation_and_ground_state": ["The learned potential PET-MAD, first guess at the structure, which DFT may not use (4 atoms): 12 s on 4 vCPUs (AMD EPYC).", "r²SCAN single point, 6 runs: from 5 s (4 atoms, 100 k-points, spin-polarised) to 8 s (4 atoms, 432 k-points, spin-polarised, light settings) on 4 vCPUs (AMD EPYC), summing to 38 s.", "r²SCAN single point, 2 runs (8 atoms, spin-polarised, light settings): 9 s (200 k-points) and 9 s (216 k-points) on 16 vCPUs (AMD EPYC).", "r²SCAN relaxation (4 atoms, 432 k-points, 6 steps): 10 s on 4 vCPUs (AMD EPYC).", "r²SCAN relaxation (4 atoms, 2,700 k-points, 5 steps): 11 s on 16 vCPUs (AMD EPYC).", "r²SCAN single point with band energies (4 atoms, 578 k-points, bands at 267 k-points): 16 s on 4 vCPUs (AMD EPYC).", "Together these used 13 vCPU-minutes."]}}